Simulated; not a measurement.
{"formula": "Ta2CoRhGe2", "space_group": "Pm", "property": "electric field gradients and quadrupole couplings", "method": {"name": "r²SCAN", "program": "dft", "known_error": "In our tests on 74 crystals, 83 quadrupole couplings of various elements lay typically 10% from the measured ones, and within 25% four times in five, though small ones can be far off."}, "notes": ["The gradients are for atoms at rest. Vzz is the tensor's principal value of largest size. A coupling is the size of eQVzz/h, for the isotope's tabulated quadrupole moment Q (Stone, IAEA, INDC(NDS)-0833, 2021). A site's number counts its element's sites in the structure's order.", "Spin–orbit coupling is left out, which can move the gradients at and beside Ta. In our tests it moved some heavy elements' by next to nothing, and Bi's in Bi₂Se₃ by over half.", "The remaining notes are on the crystal's structure and ground state.", "r²SCAN puts the magnetic metals Cr, Fe and Co too low in energy beside many of their compounds, so one that has been made can seem unstable, most of all where that element is among its competing phases.", "In an intermetallic compound, boride, carbide or silicide of a transition metal, the gap in r²SCAN can be too wide as well as too narrow."], "caution": "Some of these results are doubtful; see the notes after them.", "structure": {"cell": {"a": 7.121, "b": 4.094, "c": 13.613, "beta": 99.74}, "sites": [["Ta", "1a", 0, 0, 0], ["Ta", "1a", 0.2398, 0, 0.7486], ["Ta", "1a", 0.4867, 0, 0.4862], ["Ta", "1a", 0.7514, 0, 0.2478], ["Ta", "1b", 0.2324, 0.5, 0.2454], ["Ta", "1b", 0.4775, 0.5, 0.9923], ["Ta", "1b", 0.7373, 0.5, 0.7437], ["Ta", "1b", 0.9874, 0.5, 0.4866], ["Co", "1a", 0.0545, 0, 0.1844], ["Co", "1a", 0.299, 0, 0.9328], ["Co", "1a", 0.803, 0, 0.4283], ["Co", "1b", 0.2995, 0.5, 0.427], ["Rh", "1a", 0.5489, 0, 0.6787], ["Rh", "1b", 0.0507, 0.5, 0.6802], ["Rh", "1b", 0.5528, 0.5, 0.1827], ["Rh", "1b", 0.8023, 0.5, 0.934], ["Ge", "1a", 0.1166, 0, 0.3686], ["Ge", "1a", 0.3584, 0, 0.1188], ["Ge", "1a", 0.6058, 0, 0.8716], ["Ge", "1a", 0.8611, 0, 0.6097], ["Ge", "1b", 0.1192, 0.5, 0.8719], ["Ge", "1b", 0.359, 0.5, 0.6092], ["Ge", "1b", 0.6153, 0.5, 0.3718], ["Ge", "1b", 0.8732, 0.5, 0.1234]], "relaxed_in": "r²SCAN", "starting_structure": "a calculated one from the Open Quantum Materials Database"}, "values": {"sites": {"Ta1": {"Vzz_1e21_V_per_m2": -0.7, "asymmetry": 0.18, "isotope": "181Ta", "quadrupole_coupling_size_MHz": 54.0, "highest_NQR_line_MHz": 11.5}, "Ta2": {"Vzz_1e21_V_per_m2": -0.75, "asymmetry": 0.37, "isotope": "181Ta", "quadrupole_coupling_size_MHz": 57.5, "highest_NQR_line_MHz": 12.2}, "Ta3": {"Vzz_1e21_V_per_m2": -1.32, "asymmetry": 0.89, "isotope": "181Ta", "quadrupole_coupling_size_MHz": 102, "highest_NQR_line_MHz": 19.9}, "Ta4": {"Vzz_1e21_V_per_m2": 1.22, "asymmetry": 0.06, "isotope": "181Ta", "quadrupole_coupling_size_MHz": 93.7, "highest_NQR_line_MHz": 20.1}, "Ta5": {"Vzz_1e21_V_per_m2": 1.35, "asymmetry": 0.74, "isotope": "181Ta", "quadrupole_coupling_size_MHz": 103, "highest_NQR_line_MHz": 20.8}, "Ta6": {"Vzz_1e21_V_per_m2": 1.08, "asymmetry": 0.16, "isotope": "181Ta", "quadrupole_coupling_size_MHz": 83.0, "highest_NQR_line_MHz": 17.7}, "Ta7": {"Vzz_1e21_V_per_m2": 1.34, "asymmetry": 0.43, "isotope": "181Ta", "quadrupole_coupling_size_MHz": 103, "highest_NQR_line_MHz": 21.6}, "Ta8": {"Vzz_1e21_V_per_m2": -0.73, "asymmetry": 0.12, "isotope": "181Ta", "quadrupole_coupling_size_MHz": 55.7, "highest_NQR_line_MHz": 11.9}, "Co1": {"Vzz_1e21_V_per_m2": 0.24, "asymmetry": 0.85, "Vzz_axis": "along b", "isotope": "59Co", "quadrupole_coupling_size_MHz": 2.44, "highest_NQR_line_MHz": 0.483}, "Co2": {"Vzz_1e21_V_per_m2": -0.38, "asymmetry": 0.51, "Vzz_axis": "along a", "isotope": "59Co", "quadrupole_coupling_size_MHz": 3.85, "highest_NQR_line_MHz": 0.802}, "Co3": {"Vzz_1e21_V_per_m2": -1.37, "asymmetry": 0.16, "Vzz_axis": "along its bonds to Ge and Ta", "isotope": "59Co", "quadrupole_coupling_size_MHz": 13.9, "highest_NQR_line_MHz": 2.97}, "Co4": {"Vzz_1e21_V_per_m2": -1.11, "asymmetry": 0.02, "Vzz_axis": "along its bonds to Ge and Ta", "isotope": "59Co", "quadrupole_coupling_size_MHz": 11.3, "highest_NQR_line_MHz": 2.42}, "Rh1": {"Vzz_1e21_V_per_m2": 1.2, "asymmetry": 0.16}, "Rh2": {"Vzz_1e21_V_per_m2": 1.36, "asymmetry": 0.05}, "Rh3": {"Vzz_1e21_V_per_m2": -0.37, "asymmetry": 0.19}, "Rh4": {"Vzz_1e21_V_per_m2": 0.35, "asymmetry": 0.21}, "Ge1": {"Vzz_1e21_V_per_m2": -0.7, "asymmetry": 0.7, "isotope": "73Ge", "quadrupole_coupling_size_MHz": 3.32, "highest_NQR_line_MHz": 0.531}, "Ge2": {"Vzz_1e21_V_per_m2": 1.43, "asymmetry": 0.32, "isotope": "73Ge", "quadrupole_coupling_size_MHz": 6.79, "highest_NQR_line_MHz": 1.12}, "Ge3": {"Vzz_1e21_V_per_m2": -1.29, "asymmetry": 0.69, "isotope": "73Ge", "quadrupole_coupling_size_MHz": 6.13, "highest_NQR_line_MHz": 0.981}, "Ge4": {"Vzz_1e21_V_per_m2": 0.79, "asymmetry": 0.54, "isotope": "73Ge", "quadrupole_coupling_size_MHz": 3.72, "highest_NQR_line_MHz": 0.606}, "Ge5": {"Vzz_1e21_V_per_m2": -1.02, "asymmetry": 0.33, "isotope": "73Ge", "quadrupole_coupling_size_MHz": 4.85, "highest_NQR_line_MHz": 0.801}, "Ge6": {"Vzz_1e21_V_per_m2": -0.29, "asymmetry": 0.22, "isotope": "73Ge", "quadrupole_coupling_size_MHz": 1.37, "highest_NQR_line_MHz": 0.228}, "Ge7": {"Vzz_1e21_V_per_m2": -1.36, "asymmetry": 0.54, "isotope": "73Ge", "quadrupole_coupling_size_MHz": 6.44, "highest_NQR_line_MHz": 1.05}, "Ge8": {"Vzz_1e21_V_per_m2": -1.37, "asymmetry": 0.02, "isotope": "73Ge", "quadrupole_coupling_size_MHz": 6.48, "highest_NQR_line_MHz": 1.08}}}, "ground_state": {"method": "r²SCAN", "program": "dft", "energy_above_hull_meV_per_atom": 19, "magnetic_order": "none"}, "notes_on_the_results": {"notes": ["By Löwdin's projections, Co2's d orbitals hold 7.94 electrons, and dxy + dx²−y² − (dxz + dyz)/2 − dz² is −0.01, with z along the axis of Vzz; Co3's d orbitals hold 7.94 electrons, and dxy + dx²−y² − (dxz + dyz)/2 − dz² is −0.03, with z along the axis of Vzz; Co4's d orbitals hold 7.94 electrons, and dxy + dx²−y² − (dxz + dyz)/2 − dz² is −0.02, with z along the axis of Vzz. These counts move charge from anions to cations, so they compare only between sites with like neighbours, and to about 0.03 electron. A positive imbalance makes Vzz more positive, but uneven p orbitals, which aren't counted, often outweigh it.", "Where the asymmetry is near 1, Vzz's sign and axis say little."]}, "run_times": {"this_property": ["r²SCAN single point with electric field gradients (24 atoms, 120 k-points): 27 s on 16 vCPUs (AMD EPYC).", "r²SCAN single point (24 atoms, 120 k-points): 34 s on 16 vCPUs (AMD EPYC).", "Together these used 16 vCPU-minutes."]}}